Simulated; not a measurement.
{"formula": "CaBiVO5", "space_group": "P2_1/c", "property": "band gap", "method": {"name": "HSE06, without phonons or spin–orbit coupling, but for the values that name the coupling", "program": "dft"}, "notes": ["HSE06's band edges were sought on its k-mesh, at points where the ground state's bands lie at or near their edges, and where its own levels pointed to a narrower gap. So a place that symmetry doesn't fix is usually taken from those bands, and is only rough.", "The change that spin–orbit coupling makes to the gap is from HSE06 made self-consistent with it.", "HSE06's band edges weren't searched for again with the coupling, so its gap with that may really be narrower.", "Coordinates of k are in the reciprocal axes of the conventional cell."], "caution": "The crystal's structure or ground state is in some doubt; see the notes after the results.", "structure": {"cell": {"a": 5.708, "b": 11.815, "c": 8.127, "beta": 109.83}, "sites": [["Ca", "4e", 0.0469, 0.0898, 0.1883], ["Bi", "4e", 0.4597, 0.0917, 0.8295], ["V", "4e", 0.3296, 0.6449, 0.0231], ["O", "4e", 0.1863, 0.7267, 0.5012], ["O", "4e", 0.2548, 0.5595, 0.1745], ["O", "4e", 0.2738, 0.0232, 0.0139], ["O", "4e", 0.2574, 0.5759, 0.8257], ["O", "4e", 0.3657, 0.1764, 0.405]], "relaxed_in": "r²SCAN", "starting_structure": "a calculated one from the Alexandria database"}, "values": {"band_gap_eV": 4.51, "gap_type": "direct", "valence_top_at": "near k = (0.15, 0, −0.39)", "conduction_bottom_at": "near k = (0.15, 0, −0.39)", "least_direct_gap_eV": 4.51, "band_gap_with_spin_orbit_eV": 4.34, "gap_type_with_spin_orbit": "indirect", "least_direct_gap_with_spin_orbit_eV": 4.39}, "ground_state": {"method": "r²SCAN", "program": "dft", "energy_above_hull_meV_per_atom": 28, "band_gap_eV": 3.55, "band_gap_with_spin_orbit_eV": 3.44, "magnetic_order": "none"}, "notes_on_the_results": {"notes": ["The conduction bands are as low at the zone-boundary point k = (0.5, 0, 0), to within 0.01 eV.", "The remaining notes are on the crystal's structure and ground state.", "The crystal lies 28 meV per atom above another structure of this formula, a measured one (COD 2002619) in space group Pbca.", "The ground state's band edges weren't searched for again with spin–orbit coupling, so its gap with that may be too wide."], "on_the_method": {"known_error": "In our tests on 35 oxides of early transition metals to which it gave over 4 eV, HSE06's gap was always wider than the measured one, mostly an edge of absorption, by 1.0 eV on average."}}, "run_times": {"this_property": ["HSE06 single point with band energies, 2 runs (32 atoms): 29 s (8 k-points, bands at 3 k-points) and 39 s (12 k-points, bands at 9 k-points) on 16 vCPUs (AMD EPYC).", "HSE06+SOC single point with band energies (32 atoms, 8 k-points, bands at 3 k-points): 2.2 min on 32 vCPUs (AMD EPYC).", "Together these used 90 vCPU-minutes."]}}